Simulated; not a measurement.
{"formula": "TiVCrFe", "space_group": "P4mm", "property": "magnetic ground state among collinear orders", "method": {"name": "r²SCAN", "program": "dft", "known_error": "On metals of V to Ni other than oxides and halides in our tests, it told rightly whether a magnet has a net moment or is an antiferromagnet in 82 of 96, made strong magnets' net moments 14% too large on average, and gave moments to 13 of 22 that have no magnetic order. Its competing phases and elements may have used any of our builds. Put on one zero, their energies agreed within 0.13 meV per atom in nine of ten, but about one magnetic run in fifty ended in another state."}, "notes": ["The moments are spins alone, and a site's is that within a sphere whose radius is about 0.4 of its atom's shortest bond.", "Moments that are too large can reverse the polarisation's sign, as they do in iron.", "r²SCAN puts the magnetic metals Cr, Fe and Co too low in energy beside many of their compounds, so one that has been made can seem unstable, most of all where that element is among its competing phases.", "In our tests r²SCAN made most magnetic metals' net moments too large, a few by over half. A weak moment can be several times too large, and even a large one may not be real."], "caution": "Some of these results are doubtful; see the notes after them.", "structure": {"cell": {"a": 2.979, "c": 5.974}, "sites": [["Ti", "1a", 0, 0, 0], ["V", "1a", 0, 0, 0.4966], ["Cr", "1b", 0.5, 0.5, 0.7372], ["Fe", "1b", 0.5, 0.5, 0.2605]], "relaxed_in": "r²SCAN", "starting_structure": "a calculated one from the Alexandria database"}, "values": {"magnetic_order": "ferrimagnetic", "kind_of_order_is_decided_in_this_method": true, "net_moment_μB_per_formula_unit": 1.17, "magnetisation_T": 0.26, "site_moments_μB": {"Ti": -0.68, "V": -1.36, "Cr": 1.71, "Fe": 2.06}, "spin_polarisation_at_fermi_level_percent": -61, "list_of_orders": [{"order": "the ground state's order (spins opposed in all of the Fe–V pairs at 2.54 Å, all of the Fe–Ti pairs at 2.62 Å, none of the Cr–Fe pairs at 2.85 Å, none of the Cr–Cr pairs at 2.98 Å and none of the Cr–Fe pairs at 3.13 Å)", "energy_meV_per_magnetic_atom": 0}, {"order": "spins opposed in all of the Fe–V pairs at 2.54 Å, none of the Cr–Fe pairs at 2.85 Å, none of the Cr–Cr pairs at 2.98 Å and all of the Cr–Fe pairs at 3.13 Å (0.1 μB on Ti)", "energy_meV_per_magnetic_atom": 10.8}, {"order": "spins opposed in all of the Fe–Ti pairs at 2.62 Å, all of the Cr–Fe pairs at 2.85 Å, none of the Cr–Cr pairs at 2.98 Å and none of the Cr–Fe pairs at 3.13 Å (0.5 μB on Ti, 0.1 μB on V and 1.4 μB on Fe)", "energy_meV_per_magnetic_atom": 88}]}, "ground_state": {"method": "r²SCAN", "program": "dft", "energy_above_hull_meV_per_atom": 56}, "notes_on_the_results": {"notes": ["By their coarse meshes of k-points, the list's energies can be several meV off.", "The polarisation is averaged over about 0.1 eV, and is negative since it favours the minority spin.", "Spins are opposed in all of the Fe–V pairs at 2.54 Å and in all of the Cr–V pairs at 2.55 Å.", "This is the lowest state found from 22 collinear starts. The list's distances and energies, per V or Cr or Fe atom, are from rougher runs with fewer k-points, on the structure relaxed from parallel spins. Some spins of a parallel start turned over by themselves, so there is no relaxed parallel state to compare with. The list leaves out further states, from +101 up."]}}